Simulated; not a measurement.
{"subject": "Diffusion of Mo in place of Rh, with one Rh vacancy, along the Σ5 (310)[001] symmetric tilt boundary of RhAl (CsCl type)", "series": ["Vacancies, alone or with a guest, diffusing along the Σ5 (310)[001] symmetric tilt boundary of RhAl (CsCl type), in which the moving element changes", "Diffusion of Mo in place of Rh, with one Rh vacancy, along grain boundaries of RhAl (CsCl type), in which the boundary changes"], "method": "Plane-wave PAW r²SCAN, at a cutoff of 450 eV, with no spin–orbit coupling, zero-point energy, tunnelling or entropy. The periodic cell has 156 sites and one defect, 8.9 Å from its images. Its size is fixed, as are the atoms at its second boundary, 12.7 Å away. The perfect crystal's cell has 128 sites, and meshes that are about as dense. The perfect crystal's lowest form was also relaxed in r²SCAN in a cell of 432 sites. That changes its lowest energy by -0.22 eV in r²SCAN, and the segregation energies count from there. PBEsol and RPBE take r²SCAN's change. The perfect crystal's barriers are still the smaller cell's. A learned potential proposed the defect's forms and the hops between them, some of several atoms at once, within about 4.5 Å of the boundary. An optimiser of ours then relaxed on r²SCAN's forces the forms that might be lowest, and the forms and saddles of the lowest routes, aiming at 0.03 eV/Å, on 5 k-points and with a Gaussian smearing of 0.25 eV. Those runs had no spin. It passed by those of the host's hops that the potential, corrected by the case's DFT results, put about 0.3 eV or more under their route's top. Hops in which atoms pass from site to site in a ring round the cell, or that take an antisite about half its width from the rest of the defect, were left out. Each relaxed hop was traced from end to end, in steps that move no atom by more than about 1 Å, so a short one may have no points but its ends and its top. No frequencies were calculated. Each energy is a single point on 27 k-points, with a search for lower electronic states, extrapolated from a smearing of 0.15 eV. There the program solves a few k-points and interpolates to the rest, and the search's trials take a coarser mesh. The other methods are such single points on r²SCAN's deciding structures, on 27 k-points, scaled to their own volume of RhAl: PBEsol (360 eV, lengths × 0.9977) and RPBE (360 eV, lengths × 1.0142). Lengths, charges and moments are r²SCAN's. A route is a chain of hops that carries Mo on without end, at least partly along the named direction, and its migration barrier is its highest point over that defect's lowest form. A guest and its vacancy or extra atom travel together, within about half the cell's width, so routes on which they part are left out. Of the host's atoms only Rh was sent from site to site, so forms and routes with antisites weren't sought, though any that turned up count. They could raise or lower the barrier. Each migration barrier counts from the lowest state in its own cell, so where the boundary binds the mover it can have a higher one than the crystal and still carry more.", "known_errors": "In random cases without a gap, a second search, twice as hard and on another potential, changed the easiest direction's value by 0.03 eV on average (2% of the mean value), and by over 0.1 eV in 4 of 32, and the other direction's by 0.02 eV on average (1% of the mean value), and by over 0.1 eV in 3 of 32. In tests, mostly of metals' grain boundaries, a new search in a cell of about twice the area changed the easiest direction's value by 0.15 eV on average (8% of the mean value), and by over 0.1 eV in 7 of 12, and the other direction's by 0.13 eV on average (6% of the mean value), and by over 0.1 eV in 3 of 11. One ordered boundary or interface at 0 K isn't a real one, which is more disordered and has many routes. ", "lab_check": "Too few measurements could be compared to pass or fail our migration barriers in conducting compounds. The mean error of r²SCAN was 1.56 eV for 3 loosely measured activation energies of guests in films of TiN (205% of their size, with all of ours too high). Such measurements disagree widely, and a film may have open gaps between its grains.", "clean_boundary": {"method": "r²SCAN", "crystal": "CsCl type", "sigma": 5, "disorientation_deg": 36.87, "energy_J_m2": 1.503, "excess_volume_A": 0.47, "work_of_separation_J_m2": 3.5, "roomiest_hole_radius_A": 2.24, "roomiest_hole_radius_in_the_bulk_A": 1.67, "repeat_in_coincidence_cells": 1, "found_by": "A search of 1,000 trials on interatomic potentials, ranked by the learned PET-MAD, varied the grains' slide, the boundary's number of atoms and its repeat, at the crystal's composition. r²SCAN relaxed the lowest candidates, and this is the lowest of those that ended soundly, or the simplest that ties with it."}, "in_the_perfect_crystal": [{"defect": "Mo in place of Rh, with one Rh vacancy", "searched": {"PET-MAD": {"starts": 20, "forms": 4, "paths": 9}, "r²SCAN": {"forms": 3, "paths": 2}}, "forms": [{"form": "A", "Mo": {"neighbours_A": {"Al": [2.57, 2.57, 2.57, 2.57, 2.58, 2.58, 2.58, 2.58], "Rh": [3.01, 3.02, 3.03, 3.03, 3.05, 3.05]}, "next_atom_beyond_those_A": 4.21, "Voronoi_volume_A3": 13.4, "from_the_nearest_Rh_site_A": 0.03, "Bader_charge_e": -2.08}, "emptiest_Rh_site_before_it_was_emptied": {"neighbours_A": {"Al": [2.58, 2.58, 2.58, 2.58, 2.58, 2.58, 2.58, 2.58], "Rh": [2.98, 2.98, 2.98, 2.98, 2.98, 2.98]}, "next_atom_beyond_those_A": 4.21, "Voronoi_volume_A3": 13.2}, "nearest_atom_to_that_site_now_A": 2.47, "Mo_to_that_A": 4.18, "over_the_lowest_form_eV": {"r²SCAN": 0.0}}, {"form": "B", "Mo": {"neighbours_A": {"Al": [2.57, 2.57, 2.57, 2.57, 2.57, 2.57, 2.58, 2.64], "Rh": [3.02, 3.02, 3.03, 3.05, 3.05, 3.05]}, "next_atom_beyond_those_A": 4.21, "Voronoi_volume_A3": 13.4, "from_the_nearest_Rh_site_A": 0.02, "Bader_charge_e": -2.13}, "emptiest_Rh_site_before_it_was_emptied": {"neighbours_A": {"Al": [2.58, 2.58, 2.58, 2.58, 2.58, 2.58, 2.58, 2.58], "Rh": [2.98, 2.98, 2.98, 2.98, 2.98, 2.98]}, "next_atom_beyond_those_A": 4.21, "Voronoi_volume_A3": 13.2}, "nearest_atom_to_that_site_now_A": 2.47, "Mo_to_that_A": 5.14, "over_the_lowest_form_eV": {"r²SCAN": 0.07}}, {"form": "C", "Mo": {"neighbours_A": {"Al": [2.55, 2.55, 2.55, 2.55, 2.56, 2.57, 2.57, 2.57], "Rh": [3.0, 3.02, 3.02, 3.02, 3.02]}, "next_atom_beyond_those_A": 4.21, "Voronoi_volume_A3": 13.3, "from_the_nearest_Rh_site_A": 0.02, "Bader_charge_e": -2.68}, "emptiest_Rh_site_before_it_was_emptied": {"neighbours_A": {"Al": [2.58, 2.58, 2.58, 2.58, 2.58, 2.58, 2.58, 2.58], "Rh": [2.98, 2.98, 2.98, 2.98, 2.98, 2.98]}, "next_atom_beyond_those_A": 4.21, "Voronoi_volume_A3": 13.2}, "nearest_atom_to_that_site_now_A": 2.47, "Mo_to_that_A": 3.0, "over_the_lowest_form_eV": {"r²SCAN": 0.55}}], "main_hops": [{"hop": 1, "between_forms": ["A", "C"], "atoms_that_move_A": [["Rh", 3.04]], "Rh_at_the_top": {"neighbours_A": {"Al": [2.32, 2.32, 2.34, 2.34]}, "next_atom_beyond_those_A": 3.28, "Voronoi_volume_A3": 17.0, "Bader_charge_e": -1.73}, "top_over_its_two_ends_eV": {"r²SCAN": [3.53, 2.98]}, "top_over_the_lowest_form_eV": {"r²SCAN": 3.53}}, {"hop": 2, "between_forms": ["C", "C"], "atoms_that_move_A": [["Mo", 3.01]], "Mo_at_the_top": {"neighbours_A": {"Al": [2.41, 2.41, 2.41, 2.41]}, "next_atom_beyond_those_A": 3.32, "Voronoi_volume_A3": 17.4, "Bader_charge_e": -1.09}, "top_over_its_two_ends_eV": {"r²SCAN": [2.98, 2.98]}, "top_over_the_lowest_form_eV": {"r²SCAN": 3.53}}], "lowest_route_in_any_direction": {"hops_in_a_repeat": 5, "repeat_A": 2.98, "highest_hop": 2, "migration_barrier_eV": {"r²SCAN": 3.53, "PBEsol": 3.49, "RPBE": 3.25}}}], "at_the_boundary": [{"defect": "Mo in place of Rh, with one Rh vacancy", "searched": {"PET-MAD": {"starts": 91, "forms": 83, "paths": 253}, "r²SCAN": {"forms": 20, "paths": 10, "further_tops_looked_at": 2}}, "forms": [{"form": "A", "Mo": {"height_A": 0.01, "neighbours_A": {"Al": [2.66, 2.66, 2.68, 2.68, 2.74, 2.75, 2.75, 2.76], "Rh": [2.99, 3.0, 3.01, 3.03, 3.23, 3.24]}, "next_atom_beyond_those_A": 4.21, "Voronoi_volume_A3": 15.5, "from_the_nearest_Rh_site_A": 0.26}, "emptiest_Rh_site_before_it_was_emptied": {"height_A": 1.29, "neighbours_A": {"Al": [2.47, 2.47, 2.51, 2.51, 2.69, 2.69], "Rh": [2.59, 2.89, 2.92, 2.98, 2.98]}, "next_atom_beyond_those_A": 3.3, "Voronoi_volume_A3": 14.3}, "nearest_atom_to_that_site_now_A": 2.36, "Mo_to_that_A": 4.26, "over_the_lowest_form_eV": {"r²SCAN": 0.0}}, {"form": "B", "Mo": {"height_A": 0.59, "neighbours_A": {"Al": [2.63, 2.63, 2.67, 2.67, 2.9, 2.91], "Rh": [3.07, 3.07, 3.09, 3.22]}, "next_atom_beyond_those_A": 3.31, "Voronoi_volume_A3": 18.3, "from_the_nearest_Rh_site_A": 0.71}, "emptiest_Rh_site_before_it_was_emptied": {"height_A": 1.29, "neighbours_A": {"Al": [2.47, 2.47, 2.51, 2.51, 2.69, 2.69], "Rh": [2.59, 2.89, 2.92, 2.98, 2.98]}, "next_atom_beyond_those_A": 3.3, "Voronoi_volume_A3": 14.3}, "nearest_atom_to_that_site_now_A": 1.89, "Mo_to_that_A": 1.89, "over_the_lowest_form_eV": {"r²SCAN": 0.47}}, {"form": "C", "Mo": {"height_A": 1.02, "neighbours_A": {"Rh": [2.36, 2.93, 2.96, 2.97], "Al": [2.61, 2.62, 2.68, 2.69, 2.71, 2.72]}, "next_atom_beyond_those_A": 3.13, "Voronoi_volume_A3": 15.2, "from_the_nearest_Rh_site_A": 0.27, "moment_muB": 0.35}, "emptiest_Rh_site_before_it_was_emptied": {"height_A": 1.29, "neighbours_A": {"Al": [2.47, 2.47, 2.51, 2.51, 2.69, 2.69], "Rh": [2.59, 2.89, 2.92, 2.98, 2.98]}, "next_atom_beyond_those_A": 3.3, "Voronoi_volume_A3": 14.3}, "nearest_atom_to_that_site_now_A": 2.36, "Mo_to_that_A": 3.75, "over_the_lowest_form_eV": {"r²SCAN": 0.87}}, {"form": "D", "Mo": {"height_A": 1.06, "neighbours_A": {"Rh": [2.37, 2.82, 2.96, 3.08, 3.22], "Al": [2.59, 2.61, 2.64, 2.65, 2.69, 2.77]}, "next_atom_beyond_those_A": 3.63, "Voronoi_volume_A3": 15.4, "from_the_nearest_Rh_site_A": 0.28}, "emptiest_Rh_site_before_it_was_emptied": {"height_A": 1.29, "neighbours_A": {"Al": [2.47, 2.47, 2.51, 2.51, 2.69, 2.69], "Rh": [2.59, 2.89, 2.92, 2.98, 2.98]}, "next_atom_beyond_those_A": 3.3, "Voronoi_volume_A3": 14.3}, "nearest_atom_to_that_site_now_A": 2.32, "Mo_to_that_A": 3.13, "over_the_lowest_form_eV": {"r²SCAN": 1.05}}, {"form": "E", "Mo": {"height_A": 3.05, "neighbours_A": {"Al": [2.5, 2.51, 2.57, 2.57, 2.62, 2.62, 2.63, 2.63], "Rh": [2.95, 3.0, 3.02, 3.03, 3.11, 3.21]}, "next_atom_beyond_those_A": 4.13, "Voronoi_volume_A3": 13.5, "from_the_nearest_Rh_site_A": 0.03}, "emptiest_Rh_site_before_it_was_emptied": {"height_A": 2.08, "neighbours_A": {"Al": [2.53, 2.53, 2.57, 2.57, 2.61, 2.61, 2.73, 2.73], "Rh": [2.89, 2.98, 2.98, 3.02, 3.04]}, "next_atom_beyond_those_A": 4.15, "Voronoi_volume_A3": 13.9}, "nearest_atom_to_that_site_now_A": 2.49, "Mo_to_that_A": 4.26, "over_the_lowest_form_eV": {"r²SCAN": 1.34}}, {"form": "F", "Mo": {"height_A": 1.87, "neighbours_A": {"Al": [2.54, 2.55, 2.66, 2.66, 2.68, 2.68, 2.68, 2.68], "Rh": [2.88, 3.0, 3.0, 3.18]}, "next_atom_beyond_those_A": 3.85, "Voronoi_volume_A3": 14.7, "from_the_nearest_Rh_site_A": 0.21}, "emptiest_Rh_site_before_it_was_emptied": {"height_A": 3.06, "neighbours_A": {"Al": [2.5, 2.5, 2.57, 2.57, 2.62, 2.62, 2.64, 2.64], "Rh": [2.92, 2.98, 2.98, 2.98, 3.02, 3.15]}, "next_atom_beyond_those_A": 4.17, "Voronoi_volume_A3": 13.3}, "nearest_atom_to_that_site_now_A": 2.27, "Mo_to_that_A": 3.13, "over_the_lowest_form_eV": {"r²SCAN": 1.48}}, {"form": "G", "Mo": {"height_A": 3.05, "neighbours_A": {"Al": [2.51, 2.51, 2.57, 2.57, 2.62, 2.62, 2.62, 2.62], "Rh": [2.93, 3.01, 3.01, 3.04, 3.17]}, "next_atom_beyond_those_A": 4.12, "Voronoi_volume_A3": 13.5, "from_the_nearest_Rh_site_A": 0.08}, "emptiest_Rh_site_before_it_was_emptied": {"height_A": 2.08, "neighbours_A": {"Al": [2.53, 2.53, 2.57, 2.57, 2.61, 2.61, 2.73, 2.73], "Rh": [2.89, 2.98, 2.98, 3.02, 3.04]}, "next_atom_beyond_those_A": 4.15, "Voronoi_volume_A3": 13.9}, "nearest_atom_to_that_site_now_A": 2.48, "Mo_to_that_A": 3.09, "over_the_lowest_form_eV": {"r²SCAN": 1.67}}, {"form": "H", "Mo": {"height_A": 3.06, "neighbours_A": {"Al": [2.49, 2.52, 2.55, 2.59, 2.6, 2.62, 2.63, 2.65], "Rh": [2.9, 3.02, 3.03, 3.12, 3.2]}, "next_atom_beyond_those_A": 4.11, "Voronoi_volume_A3": 13.6, "from_the_nearest_Rh_site_A": 0.06}, "emptiest_Rh_site_before_it_was_emptied": {"height_A": 3.06, "neighbours_A": {"Al": [2.5, 2.5, 2.57, 2.57, 2.62, 2.62, 2.64, 2.64], "Rh": [2.92, 2.98, 2.98, 2.98, 3.02, 3.15]}, "next_atom_beyond_those_A": 4.17, "Voronoi_volume_A3": 13.3}, "nearest_atom_to_that_site_now_A": 2.32, "Mo_to_that_A": 2.97, "over_the_lowest_form_eV": {"r²SCAN": 1.7}}], "main_hops": [{"hop": 1, "between_forms": ["D", "D"], "atoms_that_move_A": [["Mo", 3.27]], "Mo_at_the_top": {"height_A": 0.91, "neighbours_A": {"Al": [2.47, 2.51, 2.53], "Rh": [2.51, 2.51]}, "next_atom_beyond_those_A": 3.3, "Voronoi_volume_A3": 17.9, "moment_muB": 0.59}, "top_over_its_two_ends_eV": {"r²SCAN": [0.96, 0.96]}, "top_over_the_lowest_form_eV": {"r²SCAN": 2.01}}, {"hop": 2, "between_forms": ["B", "C"], "atoms_that_move_A": [["Rh", 3.01]], "Rh_at_the_top": {"height_A": 1.12, "neighbours_A": {"Al": [2.32, 2.34, 2.5], "Mo": [2.43], "Rh": [2.76]}, "next_atom_beyond_those_A": 3.21, "Voronoi_volume_A3": 17.1}, "top_over_its_two_ends_eV": {"r²SCAN": [1.65, 1.26]}, "top_over_the_lowest_form_eV": {"r²SCAN": 2.12}}, {"hop": 3, "between_forms": ["F", "G"], "atoms_that_move_A": [["Mo", 3.2]], "Mo_at_the_top": {"height_A": 2.57, "neighbours_A": {"Al": [2.42, 2.42, 2.44, 2.44]}, "next_atom_beyond_those_A": 3.28, "Voronoi_volume_A3": 18.5, "moment_muB": 1.2}, "top_over_its_two_ends_eV": {"r²SCAN": [3.37, 3.18]}, "top_over_the_lowest_form_eV": {"r²SCAN": 4.85}}, {"hop": 4, "between_forms": ["E", "H"], "atoms_that_move_A": [["Rh", 3.11]], "Rh_at_the_top": {"height_A": 2.63, "neighbours_A": {"Al": [2.32, 2.32, 2.34, 2.34]}, "next_atom_beyond_those_A": 3.27, "Voronoi_volume_A3": 17.7}, "top_over_its_two_ends_eV": {"r²SCAN": [3.56, 3.2]}, "top_over_the_lowest_form_eV": {"r²SCAN": 4.9}}, {"hop": 5, "between_forms": ["one that isn't listed", "one that isn't listed"], "atoms_that_move_A": [["Rh", 3.15]], "Rh_at_the_top": {"height_A": 2.78, "neighbours_A": {"Al": [2.27, 2.29, 2.33, 2.34]}, "next_atom_beyond_those_A": 3.13, "Voronoi_volume_A3": 17.1}, "top_over_the_lowest_form_eV": {"r²SCAN": 4.91}}], "lowest_route_along_[001]": {"hops_in_a_repeat": 5, "repeat_A": {"[001]": 2.98, "[1-30]": 0.0}, "highest_hop": 2, "migration_barrier_eV": {"r²SCAN": 2.12, "PBEsol": 2.05, "RPBE": 1.88}}, "lowest_route_along_[1-30]": {"hops_in_a_repeat": 19, "repeat_A": {"[001]": 0.0, "[1-30]": 9.42}, "highest_hop": 5, "migration_barrier_eV": {"r²SCAN": 4.91, "PBEsol": 4.85, "RPBE": 4.43}}}], "result": {"in the perfect crystal": {"migration_barrier_eV": {"r²SCAN": 3.53, "PBEsol": 3.49, "RPBE": 3.25}}, "along [001]": {"migration_barrier_eV": {"r²SCAN": 2.12, "PBEsol": 2.05, "RPBE": 1.88}}, "along [1-30]": {"migration_barrier_eV": {"r²SCAN": 4.91, "PBEsol": 4.85, "RPBE": 4.43}}, "segregation_energy_eV_negative_if_bound": {"r²SCAN": -0.76, "PBEsol": -0.72, "RPBE": -0.63}, "easiest_top_over_the_lowest_state_in_the_perfect_crystal_eV": {"r²SCAN": 1.36, "PBEsol": 1.34, "RPBE": 1.25}, "easiest_direction_less_the_perfect_crystal_eV": {"r²SCAN": -1.41, "PBEsol": -1.44, "RPBE": -1.37}, "agreement": "The methods agree on the sign. In r²SCAN, PBEsol and RPBE the migration barrier is lower along the boundary. They span 0.07 eV, or 5% of the largest.", "with_the_segregation_energy_counted": {"about": "That difference plus the segregation energy is the change in the activation energy of the flux that this defect carries, while it's dilute and in equilibrium with the perfect crystal. A strongly bound one soon fills its sites, and then gains less. Another defect may carry more.", "easiest_direction_less_the_perfect_crystal_eV": {"r²SCAN": -2.17, "PBEsol": -2.15, "RPBE": -2.0}, "agreement": "The methods agree on the sign. In r²SCAN, PBEsol and RPBE that flux has a lower activation energy along the boundary. They span 0.17 eV, or 8% of the largest."}, "log10_rates": {"about": "The common logarithm of (kT/h) exp(−E/kT), per second, with that migration barrier as E. The prefactor is assumed, and entropies and correlation are left out, so it may be off by a few powers of ten. It's for a defect that is already there.", "at_100_C": {"easiest direction": {"r²SCAN": -15.7, "PBEsol": -14.8, "RPBE": -12.5, "spread": 3.2}, "perfect crystal": {"r²SCAN": -34.8, "PBEsol": -34.2, "RPBE": -31.0, "spread": 3.8}}, "at_400_C": {"easiest direction": {"r²SCAN": -2.7, "PBEsol": -2.2, "RPBE": -0.9, "spread": 1.8}, "perfect crystal": {"r²SCAN": -13.3, "PBEsol": -13.0, "RPBE": -11.2, "spread": 2.1}}}}, "structures": {"of": "Mo in place of Rh, with one Rh vacancy, at the boundary, relaxed in r²SCAN", "cell_A": [[8.9356, 0.0, 0.0], [0.0, 9.419, 0.0], [0.0, 0.0, 25.4271]], "boundary_at_z_A": 12.71, "symbols": "Al Al Al Al Al Al Al Al Al Al Al Al Al Al Al Rh Rh Rh Rh Rh Rh Rh Rh Rh Al Al Al Al Al Al Al Al Al Al Al Al Al Al Al Al Al Al Al Al Al Al Al Al Al Al Al Al Al Al Al Al Al Al Al Al Al Al Al Al Al Al Al Al Al Al Al Al Al Al Al Al Al Al Al Al Al Al Al Al Al Al Al Rh Rh Rh Rh Rh Rh Rh Rh Rh Rh Rh Rh Rh Rh Rh Rh Rh Rh Rh Rh Rh Rh Rh Rh Rh Rh Rh Rh Rh Rh Rh Rh Rh Rh Rh Rh Rh Rh Rh Rh Rh Rh Rh Rh Rh Rh Rh Rh Rh Rh Rh Rh Rh Rh Rh Rh Rh Rh Rh Rh Rh Rh Rh Rh Rh Rh Rh Mo", "lowest_form_A": [[1.49, 8.92, 0.0], [1.49, 6.07, 1.3], [1.49, 3.24, 1.94], [1.49, 3.24, 23.49], [1.49, 6.07, 24.12], [4.47, 8.92, 0.0], [4.47, 6.07, 1.3], [4.47, 3.24, 1.94], [4.47, 3.24, 23.49], [4.47, 6.07, 24.12], [7.45, 8.92, 0.0], [7.45, 6.07, 1.3], [7.45, 3.24, 1.94], [7.45, 3.24, 23.49], [7.45, 6.07, 24.12], [0.0, 4.36, 0.0], [0.0, 1.32, 1.29], [0.0, 1.32, 24.13], [2.98, 4.36, 0.0], [2.98, 1.32, 1.29], [2.98, 1.32, 24.13], [5.96, 4.36, 0.0], [5.96, 1.32, 1.29], [5.96, 1.32, 24.13], [1.49, 0.45, 3.06], [1.49, 7.06, 3.97], [1.49, 4.2, 4.96], [1.49, 1.42, 5.89], [1.49, 8.01, 6.85], [1.49, 5.22, 7.77], [1.49, 2.37, 8.76], [1.53, 8.96, 9.75], [1.58, 6.22, 10.75], [1.46, 3.38, 11.42], [1.46, 0.48, 12.7], [1.45, 3.37, 14.0], [1.54, 6.17, 14.71], [1.52, 8.96, 15.7], [1.49, 2.35, 16.67], [1.49, 5.21, 17.66], [1.49, 8.0, 18.58], [1.49, 1.42, 19.54], [1.49, 4.2, 20.47], [1.49, 7.06, 21.45], [1.49, 0.45, 22.36], [4.47, 0.45, 3.06], [4.47, 7.06, 3.97], [4.47, 4.2, 4.96], [4.47, 1.42, 5.89], [4.46, 8.01, 6.85], [4.46, 5.22, 7.77], [4.46, 2.35, 8.76], [4.41, 8.96, 9.76], [4.43, 6.21, 10.82], [4.47, 3.36, 11.41], [4.45, 0.51, 12.69], [4.49, 3.36, 14.01], [4.46, 6.18, 14.61], [4.43, 8.96, 15.69], [4.47, 2.34, 16.66], [4.47, 5.21, 17.65], [4.47, 8.0, 18.58], [4.47, 1.41, 19.54], [4.47, 4.2, 20.47], [4.47, 7.06, 21.45], [4.47, 0.45, 22.36], [7.45, 0.45, 3.06], [7.45, 7.06, 3.98], [7.45, 4.21, 4.96], [7.44, 1.42, 5.89], [7.44, 8.01, 6.86], [7.44, 5.22, 7.77], [7.45, 2.36, 8.76], [7.45, 8.97, 9.68], [7.4, 6.17, 10.69], [7.47, 3.38, 11.42], [7.49, 0.5, 12.72], [7.47, 3.39, 14.0], [7.4, 6.17, 14.73], [7.45, 8.97, 15.75], [7.45, 2.36, 16.67], [7.45, 5.22, 17.66], [7.45, 8.0, 18.58], [7.45, 1.41, 19.54], [7.45, 4.2, 20.47], [7.45, 7.06, 21.45], [7.45, 0.45, 22.36], [0.0, 7.96, 2.08], [-0.0, 5.11, 3.06], [0.0, 2.35, 4.03], [-0.0, 8.94, 4.96], [0.0, 6.12, 5.87], [-0.0, 3.31, 6.86], [0.0, 0.48, 7.78], [0.01, 7.08, 8.69], [0.0, 4.31, 9.64], [0.0, 1.44, 10.66], [0.01, 8.02, 11.41], [0.0, 8.03, 14.0], [-0.0, 1.45, 14.78], [0.0, 4.31, 15.79], [0.01, 7.08, 16.74], [0.01, 0.48, 17.65], [0.0, 3.3, 18.57], [0.0, 6.11, 19.57], [0.0, 8.94, 20.46], [0.0, 2.35, 21.4], [0.0, 5.1, 22.37], [-0.0, 7.96, 23.35], [2.98, 7.96, 2.08], [2.98, 5.1, 3.06], [2.98, 2.35, 4.03], [2.98, 8.94, 4.97], [2.98, 6.11, 5.86], [2.98, 3.3, 6.87], [2.98, 0.48, 7.79], [2.98, 7.09, 8.74], [2.99, 4.34, 9.65], [2.97, 1.46, 10.64], [3.01, 5.04, 12.71], [2.97, 8.1, 13.82], [2.98, 1.46, 14.74], [2.99, 4.29, 15.77], [2.99, 7.06, 16.7], [2.98, 0.47, 17.64], [2.98, 3.3, 18.57], [2.98, 6.11, 19.56], [2.98, 8.93, 20.46], [2.98, 2.35, 21.4], [2.98, 5.1, 22.37], [2.98, 7.96, 23.35], [5.96, 7.96, 2.08], [5.96, 5.11, 3.06], [5.96, 2.35, 4.03], [5.96, 8.94, 4.96], [5.95, 6.12, 5.87], [5.96, 3.3, 6.86], [5.95, 0.48, 7.78], [5.94, 7.08, 8.71], [5.95, 4.3, 9.64], [5.95, 1.45, 10.67], [5.94, 8.08, 11.43], [5.92, 5.11, 12.7], [5.96, 8.09, 13.98], [5.97, 1.46, 14.77], [5.95, 4.3, 15.78], [5.95, 7.07, 16.73], [5.95, 0.48, 17.65], [5.96, 3.3, 18.57], [5.96, 6.11, 19.56], [5.96, 8.94, 20.46], [5.96, 2.35, 21.4], [5.96, 5.11, 22.37], [5.96, 7.96, 23.34], [0.01, 5.32, 12.71]], "top_of_the_easiest_route_A": [[1.49, 8.92, 0.0], [1.49, 6.07, 1.3], [1.49, 3.24, 1.94], [1.49, 3.24, 23.49], [1.49, 6.07, 24.12], [4.47, 8.92, 0.0], [4.47, 6.07, 1.3], [4.47, 3.24, 1.94], [4.47, 3.24, 23.49], [4.47, 6.07, 24.12], [7.45, 8.92, 0.0], [7.45, 6.07, 1.3], [7.45, 3.24, 1.94], [7.45, 3.24, 23.49], [7.45, 6.07, 24.12], [0.0, 4.36, 0.0], [0.0, 1.32, 1.29], [0.0, 1.32, 24.13], [2.98, 4.36, 0.0], [2.98, 1.32, 1.29], [2.98, 1.32, 24.13], [5.96, 4.36, 0.0], [5.96, 1.32, 1.29], [5.96, 1.32, 24.13], [1.49, 0.46, 3.06], [1.48, 7.07, 3.98], [1.48, 4.22, 4.95], [1.48, 1.43, 5.88], [1.48, 8.02, 6.87], [1.48, 5.24, 7.78], [1.48, 2.38, 8.73], [1.46, 8.98, 9.74], [1.46, 6.2, 10.82], [1.49, 3.38, 11.39], [1.54, 0.78, 12.59], [1.51, 3.27, 14.0], [1.52, 5.91, 14.74], [1.5, 9.04, 15.95], [1.49, 2.33, 16.68], [1.5, 5.18, 17.65], [1.5, 7.97, 18.59], [1.5, 1.4, 19.55], [1.49, 4.19, 20.47], [1.49, 7.05, 21.45], [1.49, 0.44, 22.37], [4.47, 0.46, 3.06], [4.46, 7.07, 3.98], [4.46, 4.22, 4.95], [4.46, 1.43, 5.88], [4.46, 8.02, 6.86], [4.46, 5.24, 7.77], [4.46, 2.4, 8.72], [4.43, 8.99, 9.68], [4.45, 6.23, 10.83], [4.47, 3.39, 11.4], [4.45, 0.5, 12.68], [4.48, 3.31, 14.01], [4.44, 6.19, 14.63], [4.45, 8.9, 15.69], [4.49, 2.31, 16.67], [4.48, 5.2, 17.65], [4.48, 7.97, 18.56], [4.49, 1.4, 19.55], [4.47, 4.19, 20.47], [4.47, 7.05, 21.45], [4.47, 0.44, 22.37], [7.44, 0.46, 3.06], [7.44, 7.07, 3.98], [7.44, 4.22, 4.95], [7.44, 1.43, 5.88], [7.44, 8.02, 6.86], [7.44, 5.24, 7.78], [7.43, 2.39, 8.73], [7.46, 9.0, 9.68], [7.44, 6.17, 10.8], [7.42, 3.37, 11.4], [7.36, 0.66, 12.67], [7.43, 3.3, 14.01], [7.53, 6.2, 14.59], [7.49, 8.91, 15.68], [7.44, 2.3, 16.66], [7.46, 5.2, 17.64], [7.45, 7.96, 18.56], [7.44, 1.4, 19.56], [7.45, 4.19, 20.47], [7.45, 7.05, 21.45], [7.45, 0.44, 22.37], [-0.0, 7.97, 2.08], [-0.0, 5.12, 3.07], [-0.0, 2.36, 4.03], [-0.0, 8.95, 4.97], [-0.0, 6.14, 5.89], [-0.01, 3.33, 6.86], [-0.0, 0.5, 7.77], [-0.01, 7.1, 8.78], [-0.01, 4.32, 9.66], [-0.02, 1.48, 10.61], [-0.0, 4.97, 12.74], [0.01, 1.36, 14.75], [-0.01, 4.24, 15.77], [0.03, 7.05, 16.62], [-0.02, 0.46, 17.68], [0.0, 3.28, 18.56], [0.01, 6.1, 19.54], [0.0, 8.92, 20.46], [0.0, 2.34, 21.4], [0.0, 5.1, 22.36], [0.0, 7.96, 23.34], [2.98, 7.97, 2.08], [2.98, 5.12, 3.07], [2.98, 2.36, 4.03], [2.97, 8.95, 4.97], [2.97, 6.14, 5.88], [2.97, 3.33, 6.85], [2.96, 0.5, 7.78], [2.97, 7.1, 8.74], [2.97, 4.35, 9.66], [2.99, 1.5, 10.6], [2.93, 8.13, 11.54], [2.98, 5.04, 12.73], [1.41, 8.04, 13.84], [2.98, 1.35, 14.77], [3.01, 4.24, 15.78], [2.98, 7.05, 16.66], [3.01, 0.46, 17.68], [2.99, 3.28, 18.57], [2.98, 6.1, 19.55], [2.99, 8.92, 20.46], [2.98, 2.34, 21.4], [2.98, 5.1, 22.36], [2.98, 7.96, 23.34], [5.96, 7.97, 2.08], [5.96, 5.11, 3.06], [5.95, 2.36, 4.03], [5.95, 8.95, 4.97], [5.95, 6.14, 5.87], [5.95, 3.33, 6.85], [5.95, 0.5, 7.77], [5.94, 7.1, 8.71], [5.95, 4.35, 9.66], [5.94, 1.49, 10.6], [5.97, 8.14, 11.42], [5.95, 5.1, 12.76], [5.99, 8.03, 13.97], [5.95, 1.38, 14.76], [5.97, 4.27, 15.76], [5.98, 7.04, 16.69], [5.96, 0.44, 17.64], [5.97, 3.28, 18.56], [5.97, 6.1, 19.55], [5.96, 8.91, 20.46], [5.96, 2.34, 21.4], [5.96, 5.1, 22.36], [5.96, 7.96, 23.34], [-0.06, 8.09, 11.9]]}, "run_times": ["search for forms and paths on the learned potential PET-MAD (155 atoms): 1,436 s on 16 vCPUs (AMD EPYC).", "force constants on the learned potential PET-MAD, from which DFT's optimiser starts, 9 runs (155 atoms): 31 to 254 s each on 8 vCPUs (AMD EPYC, Intel Xeon).", "r²SCAN relaxations of forms, paths and saddles in the DFT code, 12 runs (155 atoms): 10 to 96 s each on one H100.", "search for forms and paths on the learned potential PET-MAD, 13 runs (127 to 155 atoms): 3 to 946 s each on 8 vCPUs (AMD EPYC, Intel Xeon).", "r²SCAN single point, with a search for lower electronic states, in the DFT code, 21 runs (127 to 432 atoms): 30 to 142 s each on one H100.", "PBEsol stresses of the perfect crystal, for its lattice, in the DFT code (2 atoms): 10 s on 16 vCPUs (AMD EPYC).", "PBEsol single point, with a search for lower electronic states, in the DFT code, 7 runs (127 to 155 atoms): 18 to 26 s each on one H100.", "RPBE stresses of the perfect crystal, for its lattice, in the DFT code (2 atoms): 8 s on 16 vCPUs (AMD EPYC).", "RPBE single point, with a search for lower electronic states, in the DFT code, 7 runs (127 to 155 atoms): 19 to 24 s each on one H100.", "r²SCAN single point, with a search for lower electronic states, in the DFT code (156 atoms): 38 s on one H200.", "PBEsol single point, with a search for lower electronic states, in the DFT code (156 atoms): 18 s on one H200.", "RPBE single point, with a search for lower electronic states, in the DFT code (156 atoms): 21 s on one H200.", "r²SCAN relaxations of forms, paths and saddles in the DFT code, 5 runs (127 atoms): 226 to 1,039 s each on 8 vCPUs (AMD EPYC 9755).", "r²SCAN single point, with a search for lower electronic states, in the DFT code (128 atoms): 207 s on 16 vCPUs (AMD EPYC).", "PBEsol single point, with a search for lower electronic states, in the DFT code (128 atoms): 87 s on 16 vCPUs (AMD EPYC).", "RPBE single point, with a search for lower electronic states, in the DFT code (128 atoms): 80 s on 16 vCPUs (AMD EPYC).", "r²SCAN relaxation (127 atoms): 169 s on 8 vCPUs (AMD EPYC 9755).", "r²SCAN relaxation (431 atoms): 15 s on one H100."]}